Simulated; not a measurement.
{"material": "amorphous SiO₂/largely crystalline HfO₂ with an oxide layer of 50% Pm and 50% Zr, at 3.6×10¹⁴ cations/cm²", "family": "thinner and thicker dipole layers between amorphous silica and largely crystalline hafnia", "design": {"dopant": "Pm", "codopant": "Zr", "share": 50, "cations": 4}, "added_cations_1e14_per_cm2": {"Pm": 1.81, "Zr": 1.81}, "method": "Learned potentials made this structure. NEP89 quenched the two films, and PET-MAD relaxed them, and then, with every mass set to 25 u, melted the middle of the stack at 5000 K, held it at 3200 K for 4.5 ps, cooled it to 1400 K in 9 ps and then to 100 K, and relaxed it. r²SCAN in our DFT code at 500 eV (PAW, Γ point, dipole correction) then relaxed it for up to 12 steps, towards 0.12 eV/Å. Atoms tagged 0 stayed where the potentials put them, and those tagged 2 moved as one body. The undoped stacks' and crystalline oxides' values were calculated beforehand in our DFT code, with the same PAW files. A threshold shift is the vacuum step of a blank, which is the same stack with a layer of HfO₂, less this stack's. The learned potential is poor for open 4f shells, so it melted La in place of Pm, and only the DFT relaxation tells the two apart. There Pm is trivalent, with its 4f electrons held in the core, so their levels are left out of the gap. The blank's layer has as many cations as this one. What HSE06 adds to the blank is taken from a blank with eight. No cell was tested for whether bonds still join the silica to the hafnia.", "check_against_measurements": "At this dose the method failed its check. With La, Al and Y, mean shifts from the blank were 0.165 V off, where predicting no shift gives 0.166, though the three came out in the measured order. From the stack with no layer, which wasn't the check's zero, they were 0.05 V off. The measured values were interpolated or scaled from other doses, and the other elements and quantities are unchecked at this one. No measured shift was compared for Pm. No measured shift was compared for Zr.", "limits": "There is no silicon channel, gate metal or fixed charge, and the layer was put at the interface by hand. The potentials have no explicit long-range electrostatics. PET-MAD's energies favour large dipoles more than r²SCAN's do, so it probably exaggerates differences between layers. The slab's free faces can set its gap. The melt's height is fixed by an assumed volume for each oxide, which the added thickness mostly repeats.", "note": "This is one small glass. Its step scatters from glass to glass by 0.6 to 1.2 V, depending on the layer, so only the mean of many is a prediction. A state's shares are as our DFT code divides it among the atoms, and another division would give other shares.", "caution": "Some of these results are doubtful; see the notes after them.", "zero_of_the_shifts": "The blank only adds HfO₂ to HfO₂, which should shift nothing, yet its vacuum step lies 0.21 ± 0.05 V from that of the stack with no layer, for an unknown cause. So the zero of these shifts is unsure by about that much, and those from the blank were mostly more negative than the measured ones.", "threshold_shift_of_all_cells_V": {"mean": -0.258, "standard_error": 0.069, "cells": 127, "mean_from_the_stack_with_no_layer": -0.045}, "r2SCAN": {"vacuum_step_hafnia_less_silica_eV": -1.458, "slab_gap_eV": 4.429, "highest_filled_state_shares": {"O": 0.94, "Si": 0.0, "Hf": 0.04, "Pm": 0.0, "Zr": 0.02}, "lowest_empty_state_shares": {"O": 0.4, "Si": 0.0, "Hf": 0.6, "Pm": 0.0, "Zr": 0.0}, "threshold_shift_V": 0.029, "largest_force_left_eV_per_angstrom": 0.079, "dopants": {"Pm": {"effective_coordination_number": 4.23, "oxygen_bond_angstrom": 2.326, "share_of_its_oxygens_on_Si": 0.5, "share_of_its_oxygens_on_Hf": 0.5}, "Zr": {"effective_coordination_number": 4.52, "oxygen_bond_angstrom": 2.028, "share_of_its_oxygens_on_Si": 0.44, "share_of_its_oxygens_on_Hf": 0.44}}, "Si_O_Si_bridges": 44, "oxygens_on_one_Si": 8, "O_O_bonds": 0}, "structure_from_the_learned_potentials": {"cell_angstrom": [10.5, 10.5, 28.0], "elements": "O O O O O Si Si O O O O O O O Si O O Si O O O Si Si Si Si O O Si O O O Si O Si O O O O O O O Si O O O Si O Si O O Si Si O O Si O Si O O Si Si O O O Si O Si O O Si O Si O O O O Hf Hf O Hf Hf O O O O O O O O Hf O O Hf Hf O Hf O Hf Hf O O O Hf O Hf Hf O Hf O Hf O O O O Hf O Hf Hf O Hf O Hf O Hf O O O O O O O O O O O O O O O Hf Hf Hf O O Pm O O O Zr Zr O Pm O O O", "tags": "00010000110000011110000101110100111110010010011010111110110100111001111021121221221111122221212221111121122211212212122211121112221211222121211211111111111", "positions_angstrom": [[8.595, 2.858, 5.23], [7.49, 2.323, 7.541], [4.572, 2.184, 7.825], [3.617, 6.678, 12.082], [8.938, 7.068, 8.482], [7.246, 3.088, 6.132], [4.482, 1.883, 6.236], [7.182, 4.684, 6.414], [8.915, 3.867, 9.192], [3.6, 0.846, 9.859], [0.291, 10.341, 7.895], [3.583, 8.041, 5.779], [9.866, 8.601, 6.189], [5.073, 6.066, 6.343], [10.054, 2.414, 5.833], [8.702, 5.836, 10.553], [2.066, 4.789, 12.566], [5.025, 1.368, 9.151], [0.388, 3.177, 13.673], [5.875, 2.416, 5.552], [7.478, 7.368, 6.38], [3.532, 6.531, 6.383], [8.811, 2.454, 8.463], [3.8, 8.308, 12.109], [6.568, 6.095, 6.917], [7.907, 1.687, 12.487], [3.78, 8.766, 10.537], [4.466, 2.73, 13.199], [2.935, 6.519, 7.903], [3.262, 4.948, 10.08], [10.207, 0.818, 5.495], [3.209, 9.513, 6.366], [4.501, 4.149, 12.294], [1.478, 9.676, 13.944], [0.055, 8.879, 13.94], [2.913, 2.227, 13.155], [9.048, 1.179, 9.388], [2.65, 5.409, 5.569], [6.499, 6.269, 8.538], [6.084, 2.107, 10.153], [4.184, 0.282, 5.991], [2.167, 3.931, 6.11], [0.765, 5.538, 9.382], [8.343, 9.506, 8.008], [10.048, 2.59, 7.443], [7.764, 6.704, 9.541], [4.966, 4.524, 17.09], [9.527, 10.202, 8.905], [7.203, 7.888, 10.472], [0.786, 3.398, 5.407], [3.373, 5.139, 11.677], [1.57, 2.103, 14.031], [9.385, 9.431, 10.37], [8.073, 9.002, 12.781], [9.9, 4.848, 10.02], [2.064, 4.099, 7.744], [3.924, 9.807, 9.313], [2.541, 9.037, 12.892], [1.741, 9.798, 5.771], [6.624, 1.362, 11.554], [8.673, 8.107, 7.213], [3.147, 9.31, 7.969], [1.961, 9.834, 15.456], [5.167, 8.499, 12.905], [7.93, 9.168, 11.167], [3.262, 2.797, 5.705], [2.335, 5.307, 8.815], [5.409, 10.299, 8.76], [4.87, 3.206, 14.669], [0.478, 4.434, 12.655], [5.344, 1.552, 12.55], [0.245, 10.005, 6.305], [3.988, 2.774, 22.703], [5.146, 2.82, 19.076], [2.253, 7.924, 17.292], [1.546, 2.774, 22.763], [9.033, 1.045, 18.547], [2.695, 4.523, 22.338], [9.196, 8.023, 20.749], [1.073, 9.597, 17.25], [0.107, 6.272, 21.239], [9.236, 9.778, 22.699], [5.103, 6.29, 19.01], [10.308, 6.317, 19.067], [1.294, 6.237, 15.396], [5.106, 9.804, 19.124], [2.355, 4.58, 17.085], [9.236, 2.777, 22.702], [6.794, 2.775, 22.756], [2.694, 1.023, 22.337], [6.475, 1.025, 20.938], [7.802, 6.268, 18.84], [7.941, 4.524, 22.33], [3.702, 4.515, 18.661], [1.546, 9.771, 22.762], [0.109, 2.775, 21.233], [9.198, 1.031, 20.745], [1.046, 2.886, 17.324], [3.916, 1.026, 18.689], [10.341, 9.695, 19.021], [2.601, 6.211, 18.975], [0.872, 0.684, 13.581], [2.695, 8.022, 22.339], [10.223, 7.959, 16.925], [1.141, 6.237, 17.47], [5.357, 6.275, 21.229], [6.471, 4.525, 20.939], [7.942, 8.024, 22.331], [7.499, 7.995, 17.089], [6.408, 2.793, 17.373], [3.948, 1.025, 20.751], [2.591, 10.049, 18.489], [6.795, 6.276, 22.754], [3.988, 9.777, 22.708], [8.912, 8.012, 18.585], [3.946, 8.029, 20.752], [3.732, 8.052, 18.643], [7.944, 1.025, 22.328], [1.223, 1.024, 20.947], [0.11, 9.772, 21.232], [7.471, 4.527, 17.038], [8.881, 4.541, 18.615], [10.336, 2.75, 19.071], [5.357, 2.775, 21.23], [5.566, 6.513, 15.264], [10.463, 3.933, 11.224], [10.195, 5.734, 13.099], [1.221, 4.526, 20.952], [1.548, 6.272, 22.77], [3.991, 6.275, 22.706], [2.604, 2.608, 18.592], [6.796, 9.776, 22.757], [5.038, 8.19, 17.174], [1.878, 2.33, 15.579], [9.193, 4.531, 20.746], [3.944, 4.529, 20.749], [9.236, 6.274, 22.71], [7.837, 9.864, 18.707], [1.223, 8.019, 20.95], [6.406, 9.802, 17.247], [5.357, 9.776, 21.233], [6.322, 6.31, 17.298], [7.804, 2.747, 18.84], [6.473, 8.026, 20.94], [8.651, 0.395, 14.14], [6.86, 10.363, 10.999], [7.725, 1.209, 16.827], [5.151, 1.049, 17.12], [10.136, 7.022, 14.585], [6.597, 7.986, 14.255], [10.293, 4.501, 17.151], [3.69, 5.139, 15.105], [8.206, 6.921, 14.71], [6.821, 9.735, 15.18], [0.041, 0.998, 17.095]]}, "structure_after_r2SCAN": {"cell_angstrom": [10.5, 10.5, 28.0], "elements": "O O O O O Si Si O O O O O O O Si O O Si O O O Si Si Si Si O O Si O O O Si O Si O O O O O O O Si O O O Si O Si O O Si Si O O Si O Si O O Si Si O O O Si O Si O O Si O Si O O O O Hf Hf O Hf Hf O O O O O O O O Hf O O Hf Hf O Hf O Hf Hf O O O Hf O Hf Hf O Hf O Hf O O O O Hf O Hf Hf O Hf O Hf O Hf O O O O O O O O O O O O O O O Hf Hf Hf O O Pm O O O Zr Zr O Pm O O O", "tags": "00010000110000011110000101110100111110010010011010111110110100111001111021121221221111122221212221111121122211212212122211121112221211222121211211111111111", "positions_angstrom": [[8.595, 2.858, 5.23], [7.49, 2.323, 7.541], [4.572, 2.184, 7.825], [3.854, 6.649, 12.09], [8.938, 7.068, 8.482], [7.246, 3.088, 6.132], [4.482, 1.883, 6.236], [7.182, 4.684, 6.414], [8.941, 3.85, 9.217], [3.75, 0.768, 9.875], [0.291, 10.341, 7.895], [3.583, 8.041, 5.779], [9.866, 8.601, 6.189], [5.073, 6.066, 6.343], [10.054, 2.414, 5.833], [8.718, 5.817, 10.558], [2.225, 4.769, 12.492], [5.118, 1.328, 9.097], [0.576, 3.106, 13.596], [5.875, 2.416, 5.552], [7.478, 7.368, 6.38], [3.532, 6.531, 6.383], [8.811, 2.454, 8.463], [4.087, 8.276, 12.052], [6.568, 6.095, 6.917], [8.135, 1.603, 12.308], [4.063, 8.672, 10.462], [4.622, 2.755, 13.037], [2.935, 6.519, 7.903], [3.319, 4.994, 10.031], [10.207, 0.818, 5.495], [3.209, 9.513, 6.366], [4.684, 4.125, 12.09], [1.784, 9.663, 13.831], [0.369, 8.849, 13.846], [3.095, 2.186, 12.921], [9.04, 1.172, 9.383], [2.65, 5.409, 5.569], [6.499, 6.269, 8.538], [6.229, 2.047, 10.059], [4.184, 0.282, 5.991], [2.167, 3.931, 6.11], [0.778, 5.544, 9.387], [8.343, 9.506, 8.008], [10.048, 2.59, 7.443], [7.777, 6.67, 9.536], [5.609, 4.56, 16.969], [9.527, 10.202, 8.905], [7.24, 7.85, 10.48], [0.786, 3.398, 5.407], [3.525, 5.144, 11.618], [1.825, 2.103, 13.898], [9.45, 9.402, 10.338], [8.299, 8.976, 12.706], [9.927, 4.839, 10.037], [2.064, 4.099, 7.744], [4.051, 9.753, 9.262], [2.814, 9.052, 12.748], [1.741, 9.798, 5.771], [6.788, 1.322, 11.464], [8.673, 8.107, 7.213], [3.147, 9.31, 7.969], [2.362, 9.833, 15.301], [5.424, 8.477, 12.91], [8.004, 9.126, 11.118], [3.262, 2.797, 5.705], [2.335, 5.307, 8.815], [5.49, 10.277, 8.624], [4.981, 3.272, 14.494], [0.642, 4.421, 12.651], [5.557, 1.578, 12.486], [0.245, 10.005, 6.305], [4.666, 2.858, 22.607], [5.805, 2.905, 19.003], [2.877, 8.005, 17.206], [2.224, 2.857, 22.667], [9.688, 1.126, 18.476], [3.374, 4.606, 22.242], [9.874, 8.106, 20.653], [1.687, 9.661, 17.185], [0.785, 6.356, 21.143], [9.914, 9.861, 22.603], [5.779, 6.387, 18.864], [10.976, 6.387, 18.988], [1.849, 6.326, 15.294], [5.775, 9.887, 19.024], [2.993, 4.65, 16.97], [9.914, 2.861, 22.606], [7.472, 2.858, 22.66], [3.372, 1.106, 22.241], [7.153, 1.109, 20.842], [8.463, 6.317, 18.738], [8.62, 4.608, 22.234], [4.369, 4.584, 18.544], [2.224, 9.855, 22.666], [0.787, 2.858, 21.137], [9.876, 1.114, 20.649], [1.672, 2.964, 17.221], [4.562, 1.112, 18.598], [11.003, 9.741, 18.946], [3.278, 6.278, 18.852], [1.113, 0.66, 13.515], [3.373, 8.105, 22.243], [10.808, 8.001, 16.848], [1.785, 6.312, 17.381], [6.035, 6.359, 21.133], [7.149, 4.609, 20.843], [8.62, 8.107, 22.235], [8.075, 8.102, 17.11], [7.076, 2.865, 17.331], [4.626, 1.109, 20.655], [3.259, 10.138, 18.347], [7.473, 6.359, 22.659], [4.666, 9.861, 22.613], [9.533, 8.089, 18.531], [4.624, 8.112, 20.656], [4.401, 8.14, 18.514], [8.623, 1.109, 22.233], [1.902, 1.107, 20.851], [0.788, 9.856, 21.136], [8.131, 4.586, 16.94], [9.55, 4.619, 18.535], [11.003, 2.86, 18.983], [6.036, 2.858, 21.134], [6.028, 6.534, 15.207], [10.513, 3.961, 11.25], [10.405, 5.701, 13.22], [1.9, 4.609, 20.856], [2.226, 6.356, 22.674], [4.669, 6.359, 22.61], [3.269, 2.681, 18.446], [7.474, 9.859, 22.661], [5.63, 8.351, 16.999], [2.262, 2.403, 15.398], [9.871, 4.614, 20.65], [4.622, 4.612, 20.653], [9.914, 6.358, 22.614], [8.501, 9.966, 18.66], [1.901, 8.102, 20.854], [7.045, 9.91, 17.198], [6.035, 9.859, 21.137], [6.984, 6.346, 17.154], [8.467, 2.835, 18.795], [7.151, 8.109, 20.844], [9.052, 0.356, 13.864], [6.906, 10.29, 10.965], [8.371, 1.284, 16.78], [5.793, 1.168, 17.035], [10.542, 7.037, 14.662], [6.957, 8.074, 14.226], [10.927, 4.588, 17.044], [4.187, 5.238, 15.058], [8.589, 7.058, 14.81], [7.37, 9.823, 15.11], [0.708, 1.063, 17.084]]}, "notes_on_the_results": {"known_limit": "Where our DFT code holds a lanthanide's 4f shell in the core, it uses pslibrary's PAW files with an added f projector. That projector was set by agreement with VASP, so a repeat in VASP isn't wholly independent. "}, "run_times": ["melt and quench of 2 cells with the learned potential PET-MAD, 64 runs (155 atoms): 2,363 to 4,359 s each on 4 vCPUs (AMD EPYC, Intel Xeon).", "r²SCAN relaxation in our DFT code, 127 runs (155 atoms): 109 to 729 s each on 16 vCPUs (AMD EPYC, Intel Xeon).", "HSE06 single point in our DFT code, 4 runs (155 atoms): 402 to 594 s each on 16 vCPUs (AMD EPYC)."]}